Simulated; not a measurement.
{"material": "amorphous Sn₇₇Zn₁₃W₁₀ oxide", "nominal_atomic_percent": {"O": 66.33, "Sn": 25.93, "W": 3.37, "Zn": 4.38}, "how_its_cells_were_made": "The learned potential PET-MAD-S 1.6 cooled 6 melts of about 100 atoms (starting temperature 3100 to 3500 K) at 68 to 77 K/ps, with its pressure corrected to DFT's, to 45% of their starting temperature, and then to 300 K in a few ps. VASP, in r²SCAN+rVV10 without spin, then relaxed each glass's atoms and volume at 0 K. Springs kept the hot anions from pairing. So fast a quench leaves more disorder than a real glass has, and the composition may really crystallise or unmix.", "cell": "Number 5 of 6. One cell's values scatter about the glass's.", "atoms_in_the_cell": {"O": 68, "Sn": 26, "W": 4, "Zn": 4}, "structure": {"method": "A learned potential's quench, last relaxed in r²SCAN+rVV10 by our DFT code.", "cubic_cell_side_angstrom": 10.959, "positions_angstrom": {"O": [[1.86, 8.31, 0.98], [6.95, 10.42, 7.31], [6.5, 0.69, 4.95], [1.63, 5.5, 1.29], [6.51, 7.6, 7.39], [0.86, 9.19, 4.11], [2.92, 8.0, 5.54], [9.87, 1.09, 0.38], [10.07, 10.72, 6.02], [3.4, 9.81, 3.27], [1.24, 6.26, 3.7], [6.71, 8.7, 9.73], [5.57, 5.22, 8.45], [0.24, 5.87, 9.73], [2.92, 5.37, 10.0], [1.57, 9.83, 6.98], [3.25, 3.42, 8.09], [0.35, 2.97, 9.36], [2.66, 3.52, 2.64], [9.95, 1.32, 3.28], [4.88, 6.79, 0.05], [10.9, 4.69, 7.29], [2.48, 5.82, 7.38], [4.08, 8.01, 8.08], [6.16, 8.81, 4.61], [5.83, 3.52, 6.1], [4.25, 10.12, 6.07], [3.28, 4.28, 5.08], [4.25, 9.8, 0.44], [4.57, 1.65, 0.78], [5.5, 1.5, 8.14], [7.55, 5.99, 10.3], [1.65, 0.89, 4.62], [3.55, 1.93, 6.0], [8.55, 9.98, 3.88], [9.73, 4.28, 3.0], [5.97, 10.68, 2.29], [8.2, 2.55, 8.6], [0.5, 10.81, 9.89], [9.04, 2.62, 5.89], [1.77, 8.33, 9.34], [4.22, 6.71, 2.8], [7.0, 5.73, 2.69], [9.9, 6.58, 1.39], [9.13, 7.31, 8.53], [8.66, 5.58, 5.12], [7.38, 2.18, 2.54], [8.69, 8.11, 6.16], [4.83, 6.27, 5.66], [8.05, 3.45, 0.31], [9.14, 10.49, 8.79], [6.43, 8.09, 1.67], [0.21, 3.06, 1.35], [5.15, 4.5, 1.4], [8.2, 4.91, 7.61], [5.65, 3.23, 10.09], [10.74, 9.72, 1.79], [4.04, 1.61, 3.49], [6.74, 0.61, 10.6], [1.99, 0.36, 0.97], [8.25, 9.87, 0.93], [2.99, 0.38, 9.23], [10.14, 8.55, 10.44], [0.94, 3.22, 4.51], [0.34, 1.72, 7.05], [0.22, 7.57, 6.48], [2.62, 2.83, 10.66], [9.86, 7.66, 3.6]], "Sn": [[10.63, 1.62, 5.06], [7.31, 0.81, 8.71], [2.51, 10.02, 5.03], [3.79, 0.25, 1.99], [0.83, 4.42, 2.8], [8.87, 6.05, 3.1], [9.69, 6.25, 6.89], [6.27, 2.64, 0.98], [5.56, 7.09, 9.13], [10.1, 8.97, 5.1], [7.99, 8.86, 7.92], [4.96, 8.21, 6.2], [0.88, 1.8, 10.9], [0.71, 7.88, 2.53], [3.21, 4.37, 0.81], [9.5, 6.61, 10.39], [4.3, 4.7, 6.86], [7.67, 3.99, 5.88], [9.25, 2.52, 1.87], [2.41, 9.86, 10.47], [1.52, 4.53, 8.7], [6.27, 9.76, 0.43], [0.1, 10.89, 7.85], [7.25, 4.22, 9.35], [2.05, 7.81, 7.42], [4.07, 2.03, 9.42]], "W": [[2.84, 2.52, 4.51], [9.88, 10.11, 0.33], [5.58, 6.48, 1.73], [6.83, 10.3, 3.9]], "Zn": [[9.98, 3.02, 7.81], [1.75, 6.81, 10.68], [5.15, 0.82, 6.4], [3.1, 6.24, 4.49]]}}, "density": {"method": "The volume that VASP's r²SCAN+rVV10 gave after the learned potential's quench.", "known_error": "It was 4% from the measured density (root mean square) in 45 oxide glasses and dense films.", "g_per_cm3": 6.52}, "thermal_conductivity": {"method": "Calculated by the harmonic theory of Allen and Feldman, in r²SCAN+rVV10 without spin, by our plane-wave PAW DFT code. That relaxed the cell's atoms again at its volume, to 0.003 eV/Å, and found its force constants by perturbation theory, at 500 eV and Γ. They were interpolated to 4×4×4 wavevectors, with the long-ranged forces of the Born charges. A mode's diffusivity sums its couplings to the others by the heat flux, and we gave that sum's delta function a Gaussian's standard deviation of 1.1 meV, which is four spacings of the lower half of the modes. The modes have Bose–Einstein statistics, and the structure is frozen at every temperature. Anharmonicity, the long free paths of sound waves, any electrons' heat and a film's interfaces are left out.", "known_error": "It usually reads low, and it failed its check on films. For about 55 bulk oxide glasses at room temperature, it gave a median 0.8 of the measured value, and 0.65 to 1.1 for eight in ten. About a quarter of those were measured as diffusivities, which we multiplied by our own heat capacities. For 19 oxide and nitride films the median was 0.8 too, but that range was 0.5 to 1.6, and it predicted the changes between one laboratory's films no better than assuming none. In–Zn and In–Ga–Zn oxides read 0.45 to 0.75, and no oxide of Hf or Zr could be checked. Other temperatures are nearly unchecked, and the cold values can be much lower still, as Si₃N₄'s was at 100 K.", "at_300_k_w_per_m_k": 0.75, "along_x_y_and_z_at_300_k_w_per_m_k": [0.762, 0.765, 0.723], "by_temperature_w_per_m_k": {"100 K": 0.424, "150 K": 0.554, "200 K": 0.643, "250 K": 0.706, "300 K": 0.75, "400 K": 0.805, "500 K": 0.836, "600 K": 0.855}}, "dielectric_response": {"method": "Perturbation theory in r²SCAN+rVV10 by our DFT code, on a shifted 2×2×2 mesh, with the ions' part from the harmonic modes at Γ. One soft mode can dominate that part in a cell.", "known_error": "These weren't themselves checked against measurements. In 356 oxide cells both constants were a median 2% above those of a method in VASP, whose static constant erred by about 25% against measured oxides. That one was 1.6 to 1.8 times too high for five of nine films with much La or Zr, and only 0.4 to 0.6 of the four highest measured constants, those of Nb₂O₅, SrTa₂O₆, LaLuO₃ and a bismuth borate.", "electronic_dielectric_constant": 4.27, "static_dielectric_constant": 14.4, "mean_born_charges_e": {"O": -2.05, "Sn": 4.17, "W": 5.37, "Zn": 2.34}}, "run_times": ["r²SCAN+rVV10 relaxation, perturbation theory with a field and Allen–Feldman sums in our DFT code (102 atoms): 619 s on 16 vCPUs (AMD EPYC)."]}